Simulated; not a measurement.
{"material": "In₀.₃₁₂₅Ga₀.₆₈₇₅As₀.₄₃₇₅P₀.₁₂₅Sb₀.₄₃₇₅/Hg₀.₃₇₅Mg₀.₆₂₅Se₀.₈₁₂₅Te₀.₁₈₇₅ on InAs(110)", "family": "junctions between semiconductors of different families", "design": {"substrate": "InAs", "face": "110", "first": "In0.3125Ga0.6875As0.4375P0.125Sb0.4375", "second": "Hg0.375Mg0.625Se0.8125Te0.1875"}, "junction": "In₀.₃₁₂₅Ga₀.₆₈₇₅As₀.₄₃₇₅P₀.₁₂₅Sb₀.₄₃₇₅/Hg₀.₃₇₅Mg₀.₆₂₅Se₀.₈₁₂₅Te₀.₁₈₇₅ on InAs(110)", "substrate": "InAs", "face": "110", "method": "VASP. Each layer is strained to the substrate's lattice and relaxed in r²SCAN+rVV10. Its band edges are HSE06's, plus the shift that spin–orbit coupling gives the valence edge in r²SCAN. A superlattice of the two, relaxed in r²SCAN, lines them up. An alloy's conduction edge is the centre of its lowest unfolded valley. Its valence edge comes from the centre of its cell's three top levels, split again by the standard three-band formula, with its parents' calculated splitting under this strain and the cell's own strength of spin–orbit coupling.", "check_against_measurements": {"summary": "Against 14 measured junctions between families, the barrier for holes missed by 0.38 eV on average and by up to 0.75. Ten have germanium or its tin alloy as one side, six of them from one laboratory, and all ten steps came out too large in size. Only two join a III–V to a II–VI, and both came out about 0.2 eV too small. The other two, with silicon and copper chloride, came out 0.6 eV too small, and silicon-rich layers were left out of these rules after that was seen. Ten were measured on (001), where the offset depends on the interface's make-up, and all were calculated on (110). Barriers for electrons missed by 0.34 on average, their changes were no better than predicting none, and the gaps weren't scored.", "properties": {"barrier for holes": {"bar": "missed, with values 0.38 eV off on average against a bar of 0.34, though its error in a change is 0.17 where predicting no change has 0.49", "least_change_taken_as_resolved": "0.65 eV"}}, "failed": {"barrier for electrons": "an error in a change of 0.34 eV, against a bar of 0.17 and 0.33 for predicting no change"}}, "limits": "The atoms are at rest and the interfaces abrupt. Each layer is taken as coherent and uniform, whether or not it could be grown so. This method's gaps are mostly too small, by up to about 0.3 eV in cubic III–V compounds, 0.5 in cubic II–VI ones and 0.9 in ZnO, so it can close a narrow gap that is really open. Real interfaces between families mix and dope each other, which is left out. Against the centre of the top levels in cells of 256 atoms, in r²SCAN without spin–orbit coupling, an alloy's valence edge was mostly within 0.04 eV, but up to 0.12 too low in alloys of very unlike anions, whose highest, partly localised level lay up to 0.18 above it. The small cell also mixes the valleys, so the conduction edge can lie 0.3 eV above the cell's lowest level, and is then uncertain by about 0.1.", "definition": "A barrier is the step in energy that a carrier meets in passing from the first layer into the second, as the mean of the superlattice's two interfaces. For electrons it is the second layer's conduction edge less the first's, and for holes the first layer's valence edge less the second's.", "barriers_eV": {"HSE06": {"electrons": 0.194, "holes": 1.156}, "HSE06 with spin–orbit coupling": {"electrons": 0.194, "holes": 1.115}}, "alignment_as_calculated": "of type I, with both carriers in the first layer, though its smaller barrier is near enough to zero for the method's error to change the type", "first_layer": {"material": "In0.3125Ga0.6875As0.4375P0.125Sb0.4375", "cell": "one special quasirandom structure of 32 atoms", "unstrained_a_by_Vegards_law_A": 5.959, "mean_strain_in_plane_percent": 2.13, "strain_along_growth_axis_percent": -1.37, "mean_tensile_stress_in_plane_GPa": 2.6, "mean_bond_lengths_A": {"Ga–As": 2.509, "Ga–P": 2.434, "Ga–Sb": 2.658, "In–As": 2.65, "In–P": 2.665, "In–Sb": 2.796}, "band_gap_eV": {"HSE06": 0.312, "HSE06 with spin–orbit coupling": 0.22}, "HSE06_valleys_above_conduction_edge_eV": {"Γ": [0.0], "L": [0.55, 0.55, 0.77, 0.87], "X": [1.28, 1.28, 1.12], "Δ": [1.25, 1.24, 1.16]}, "splitting_of_top_two_valence_bands_from_its_parents_under_this_strain_eV": 0.176, "small_cells_own_highest_level_above_the_valence_edge_eV": 0.15, "structure_before_relaxing": {"cell_A": [[8.607, 0.0, 0.0], [0.0, 12.172, 0.0], [0.0, 0.0, 8.321]], "symbols": ["In", "Sb", "Ga", "Sb", "In", "Sb", "Ga", "P", "In", "As", "Ga", "Sb", "In", "Sb", "Ga", "Sb", "Ga", "As", "Ga", "As", "Ga", "Sb", "Ga", "P", "Ga", "As", "In", "As", "Ga", "As", "Ga", "As"], "positions_A": [[0.0, 0.0, 1.04], [0.0, 1.522, 3.12], [2.152, 3.043, 3.12], [2.152, 4.564, 1.04], [0.0, 0.0, 5.201], [0.0, 1.522, 7.281], [2.152, 3.043, 7.281], [2.152, 4.564, 5.201], [0.0, 6.086, 1.04], [0.0, 7.608, 3.12], [2.152, 9.129, 3.12], [2.152, 10.65, 1.04], [0.0, 6.086, 5.201], [0.0, 7.608, 7.281], [2.152, 9.129, 7.281], [2.152, 10.65, 5.201], [4.303, 0.0, 1.04], [4.303, 1.522, 3.12], [6.455, 3.043, 3.12], [6.455, 4.564, 1.04], [4.303, 0.0, 5.201], [4.303, 1.522, 7.281], [6.455, 3.043, 7.281], [6.455, 4.564, 5.201], [4.303, 6.086, 1.04], [4.303, 7.608, 3.12], [6.455, 9.129, 3.12], [6.455, 10.65, 1.04], [4.303, 6.086, 5.201], [4.303, 7.608, 7.281], [6.455, 9.129, 7.281], [6.455, 10.65, 5.201]]}, "structure_after_relaxing": {"cell_A": [[8.607, 0.0, 0.0], [0.0, 12.172, 0.0], [0.0, 0.0, 8.312]], "symbols": ["In", "Sb", "Ga", "Sb", "In", "Sb", "Ga", "P", "In", "As", "Ga", "Sb", "In", "Sb", "Ga", "Sb", "Ga", "As", "Ga", "As", "Ga", "Sb", "Ga", "P", "Ga", "As", "In", "As", "Ga", "As", "Ga", "As"], "positions_A": [[-0.077, -0.045, 1.016], [-0.025, 1.75, 3.15], [2.333, 3.057, 3.245], [2.273, 4.551, 1.036], [-0.096, -0.104, 5.214], [-0.035, 1.792, 7.233], [2.231, 3.144, 7.108], [2.303, 4.542, 5.165], [-0.103, 6.043, 1.114], [0.058, 7.642, 3.164], [2.221, 8.884, 3.128], [2.28, 10.556, 1.079], [0.006, 5.909, 5.144], [-0.042, 7.762, 7.249], [2.344, 8.996, 7.268], [2.284, 10.557, 5.16], [4.37, 0.05, 1.145], [4.365, 1.55, 3.157], [6.303, 3.17, 3.177], [6.3, 4.578, 1.067], [4.391, 0.012, 5.106], [4.335, 1.552, 7.25], [6.366, 3.265, 7.214], [6.313, 4.58, 5.168], [4.374, 6.138, 1.029], [4.263, 7.441, 3.145], [6.396, 9.064, 3.134], [6.31, 10.65, 0.986], [4.311, 5.978, 5.193], [4.358, 7.52, 7.242], [6.268, 9.189, 7.255], [6.303, 10.636, 5.249]]}}, "second_layer": {"material": "Hg0.375Mg0.625Se0.8125Te0.1875", "cell": "one special quasirandom structure of 32 atoms", "unstrained_a_by_Vegards_law_A": 6.107, "mean_strain_in_plane_percent": -0.34, "strain_along_growth_axis_percent": 0.1, "mean_tensile_stress_in_plane_GPa": -0.2, "mean_bond_lengths_A": {"Hg–Se": 2.681, "Hg–Te": 2.778, "Mg–Se": 2.576, "Mg–Te": 2.753}, "band_gap_eV": {"HSE06": 1.662, "HSE06 with spin–orbit coupling": 1.528}, "HSE06_valleys_above_conduction_edge_eV": {"Γ": [0.0], "L": [1.28, 1.31, 1.36, 1.39], "X": [1.87, 1.88, 1.9], "Δ": [2.0, 2.01, 1.97]}, "splitting_of_top_two_valence_bands_from_its_parents_under_this_strain_eV": 0.02, "small_cells_own_highest_level_above_the_valence_edge_eV": 0.133, "structure_before_relaxing": {"cell_A": [[8.607, 0.0, 0.0], [0.0, 12.172, 0.0], [0.0, 0.0, 8.654]], "symbols": ["Hg", "Se", "Mg", "Se", "Mg", "Se", "Mg", "Se", "Hg", "Se", "Mg", "Se", "Hg", "Te", "Mg", "Se", "Mg", "Se", "Hg", "Se", "Mg", "Se", "Hg", "Te", "Hg", "Se", "Mg", "Se", "Mg", "Se", "Mg", "Te"], "positions_A": [[0.0, 0.0, 1.082], [0.0, 1.522, 3.245], [2.152, 3.043, 3.245], [2.152, 4.564, 1.082], [0.0, 0.0, 5.409], [0.0, 1.522, 7.573], [2.152, 3.043, 7.573], [2.152, 4.564, 5.409], [0.0, 6.086, 1.082], [0.0, 7.608, 3.245], [2.152, 9.129, 3.245], [2.152, 10.65, 1.082], [0.0, 6.086, 5.409], [0.0, 7.608, 7.573], [2.152, 9.129, 7.573], [2.152, 10.65, 5.409], [4.303, 0.0, 1.082], [4.303, 1.522, 3.245], [6.455, 3.043, 3.245], [6.455, 4.564, 1.082], [4.303, 0.0, 5.409], [4.303, 1.522, 7.573], [6.455, 3.043, 7.573], [6.455, 4.564, 5.409], [4.303, 6.086, 1.082], [4.303, 7.608, 3.245], [6.455, 9.129, 3.245], [6.455, 10.65, 1.082], [4.303, 6.086, 5.409], [4.303, 7.608, 7.573], [6.455, 9.129, 7.573], [6.455, 10.65, 5.409]]}, "structure_after_relaxing": {"cell_A": [[8.607, 0.0, 0.0], [0.0, 12.172, 0.0], [0.0, 0.0, 8.645]], "symbols": ["Hg", "Se", "Mg", "Se", "Mg", "Se", "Mg", "Se", "Hg", "Se", "Mg", "Se", "Hg", "Te", "Mg", "Se", "Mg", "Se", "Hg", "Se", "Mg", "Se", "Hg", "Te", "Hg", "Se", "Mg", "Se", "Mg", "Se", "Mg", "Te"], "positions_A": [[0.049, -0.071, 1.068], [0.106, 1.485, 3.267], [2.175, 3.031, 3.238], [2.167, 4.429, 1.093], [0.116, 0.053, 5.416], [0.107, 1.512, 7.542], [2.175, 3.069, 7.554], [2.236, 4.484, 5.38], [0.021, 6.006, 1.13], [0.041, 7.735, 3.187], [2.178, 9.172, 3.233], [2.276, 10.606, 1.096], [0.104, 6.131, 5.326], [0.04, 7.728, 7.6], [2.297, 9.285, 7.549], [2.172, 10.67, 5.373], [4.302, 0.008, 1.095], [4.179, 1.435, 3.218], [6.433, 2.863, 3.208], [6.429, 4.507, 1.1], [4.185, 0.106, 5.414], [4.192, 1.457, 7.607], [6.445, 2.935, 7.581], [6.385, 4.61, 5.369], [4.264, 6.08, 1.114], [4.264, 7.662, 3.287], [6.432, 9.058, 3.156], [6.379, 10.647, 1.114], [4.129, 6.209, 5.413], [4.26, 7.64, 7.547], [6.309, 9.166, 7.665], [6.434, 10.7, 5.385]]}}, "superlattice_before_relaxing": {"cell_A": [[8.607, 0.0, 0.0], [0.0, 12.172, 0.0], [0.0, 0.0, 33.914]], "symbols": ["In", "Sb", "Ga", "Sb", "In", "Sb", "Ga", "P", "In", "As", "Ga", "Sb", "In", "Sb", "Ga", "Sb", "Ga", "As", "Ga", "As", "Ga", "Sb", "Ga", "P", "Ga", "As", "In", "As", "Ga", "As", "Ga", "As", "In", "Sb", "Ga", "Sb", "In", "Sb", "Ga", "P", "In", "As", "Ga", "Sb", "In", "Sb", "Ga", "Sb", "Ga", "As", "Ga", "As", "Ga", "Sb", "Ga", "P", "Ga", "As", "In", "As", "Ga", "As", "Ga", "As", "Hg", "Se", "Mg", "Se", "Mg", "Se", "Mg", "Se", "Hg", "Se", "Mg", "Se", "Hg", "Te", "Mg", "Se", "Mg", "Se", "Hg", "Se", "Mg", "Se", "Hg", "Te", "Hg", "Se", "Mg", "Se", "Mg", "Se", "Mg", "Te", "Hg", "Se", "Mg", "Se", "Mg", "Se", "Mg", "Se", "Hg", "Se", "Mg", "Se", "Hg", "Te", "Mg", "Se", "Mg", "Se", "Hg", "Se", "Mg", "Se", "Hg", "Te", "Hg", "Se", "Mg", "Se", "Mg", "Se", "Mg", "Te"], "positions_A": [[8.53, 12.127, 1.016], [8.582, 1.75, 3.15], [2.333, 3.057, 3.245], [2.273, 4.551, 1.036], [8.511, 12.068, 5.214], [8.572, 1.792, 7.233], [2.231, 3.144, 7.108], [2.303, 4.542, 5.165], [8.504, 6.043, 1.114], [0.058, 7.642, 3.164], [2.221, 8.884, 3.128], [2.28, 10.556, 1.079], [0.006, 5.909, 5.144], [8.565, 7.762, 7.249], [2.344, 8.996, 7.268], [2.284, 10.557, 5.16], [4.37, 0.05, 1.145], [4.365, 1.55, 3.157], [6.303, 3.17, 3.177], [6.3, 4.578, 1.067], [4.391, 0.012, 5.106], [4.335, 1.552, 7.25], [6.366, 3.265, 7.214], [6.313, 4.58, 5.168], [4.374, 6.138, 1.029], [4.263, 7.441, 3.145], [6.396, 9.064, 3.134], [6.31, 10.65, 0.986], [4.311, 5.978, 5.193], [4.358, 7.52, 7.242], [6.268, 9.189, 7.255], [6.303, 10.636, 5.249], [8.53, 12.127, 9.328], [8.582, 1.75, 11.461], [2.333, 3.057, 11.557], [2.273, 4.551, 9.348], [8.511, 12.068, 13.525], [8.572, 1.792, 15.545], [2.231, 3.144, 15.42], [2.303, 4.542, 13.477], [8.504, 6.043, 9.425], [0.058, 7.642, 11.476], [2.221, 8.884, 11.439], [2.28, 10.556, 9.391], [0.006, 5.909, 13.456], [8.565, 7.762, 15.561], [2.344, 8.996, 15.58], [2.284, 10.557, 13.472], [4.37, 0.05, 9.456], [4.365, 1.55, 11.468], [6.303, 3.17, 11.489], [6.3, 4.578, 9.378], [4.391, 0.012, 13.418], [4.335, 1.552, 15.562], [6.366, 3.265, 15.526], [6.313, 4.58, 13.48], [4.374, 6.138, 9.341], [4.263, 7.441, 11.456], [6.396, 9.064, 11.446], [6.31, 10.65, 9.298], [4.311, 5.978, 13.504], [4.358, 7.52, 15.554], [6.268, 9.189, 15.567], [6.303, 10.636, 13.56], [0.049, 12.101, 17.692], [0.106, 1.485, 19.891], [2.175, 3.031, 19.862], [2.167, 4.429, 17.716], [0.116, 0.053, 22.04], [0.107, 1.512, 24.165], [2.175, 3.069, 24.177], [2.236, 4.484, 22.003], [0.021, 6.006, 17.753], [0.041, 7.735, 19.811], [2.178, 9.172, 19.857], [2.276, 10.606, 17.72], [0.104, 6.131, 21.95], [0.04, 7.728, 24.223], [2.297, 9.285, 24.172], [2.172, 10.67, 21.996], [4.302, 0.008, 17.718], [4.179, 1.435, 19.841], [6.433, 2.863, 19.831], [6.429, 4.507, 17.724], [4.185, 0.106, 22.038], [4.192, 1.457, 24.23], [6.445, 2.935, 24.205], [6.385, 4.61, 21.992], [4.264, 6.08, 17.737], [4.264, 7.662, 19.91], [6.432, 9.058, 19.78], [6.379, 10.647, 17.737], [4.129, 6.209, 22.036], [4.26, 7.64, 24.17], [6.309, 9.166, 24.289], [6.434, 10.7, 22.008], [0.049, 12.101, 26.337], [0.106, 1.485, 28.536], [2.175, 3.031, 28.507], [2.167, 4.429, 26.361], [0.116, 0.053, 30.685], [0.107, 1.512, 32.81], [2.175, 3.069, 32.823], [2.236, 4.484, 30.649], [0.021, 6.006, 26.399], [0.041, 7.735, 28.456], [2.178, 9.172, 28.502], [2.276, 10.606, 26.365], [0.104, 6.131, 30.595], [0.04, 7.728, 32.869], [2.297, 9.285, 32.817], [2.172, 10.67, 30.641], [4.302, 0.008, 26.363], [4.179, 1.435, 28.487], [6.433, 2.863, 28.477], [6.429, 4.507, 26.369], [4.185, 0.106, 30.683], [4.192, 1.457, 32.875], [6.445, 2.935, 32.85], [6.385, 4.61, 30.637], [4.264, 6.08, 26.382], [4.264, 7.662, 28.556], [6.432, 9.058, 28.425], [6.379, 10.647, 26.382], [4.129, 6.209, 30.681], [4.26, 7.64, 32.815], [6.309, 9.166, 32.934], [6.434, 10.7, 30.653]]}, "superlattice_after_relaxing": {"cell_A": [[8.607, 0.0, 0.0], [0.0, 12.172, 0.0], [0.0, 0.0, 33.914]], "symbols": ["In", "Sb", "Ga", "Sb", "In", "Sb", "Ga", "P", "In", "As", "Ga", "Sb", "In", "Sb", "Ga", "Sb", "Ga", "As", "Ga", "As", "Ga", "Sb", "Ga", "P", "Ga", "As", "In", "As", "Ga", "As", "Ga", "As", "In", "Sb", "Ga", "Sb", "In", "Sb", "Ga", "P", "In", "As", "Ga", "Sb", "In", "Sb", "Ga", "Sb", "Ga", "As", "Ga", "As", "Ga", "Sb", "Ga", "P", "Ga", "As", "In", "As", "Ga", "As", "Ga", "As", "Hg", "Se", "Mg", "Se", "Mg", "Se", "Mg", "Se", "Hg", "Se", "Mg", "Se", "Hg", "Te", "Mg", "Se", "Mg", "Se", "Hg", "Se", "Mg", "Se", "Hg", "Te", "Hg", "Se", "Mg", "Se", "Mg", "Se", "Mg", "Te", "Hg", "Se", "Mg", "Se", "Mg", "Se", "Mg", "Se", "Hg", "Se", "Mg", "Se", "Hg", "Te", "Mg", "Se", "Mg", "Se", "Hg", "Se", "Mg", "Se", "Hg", "Te", "Hg", "Se", "Mg", "Se", "Mg", "Se", "Mg", "Te"], "positions_A": [[8.557, 12.206, 0.982], [8.583, 1.888, 3.085], [2.331, 3.194, 3.331], [2.288, 4.478, 1.037], [8.507, 12.189, 5.15], [8.569, 1.898, 7.206], [2.225, 3.268, 7.161], [2.297, 4.681, 5.23], [8.614, 6.049, 1.21], [0.06, 7.789, 3.143], [2.217, 9.049, 3.107], [2.296, 10.67, 1.025], [0.008, 6.063, 5.149], [8.563, 7.896, 7.267], [2.335, 9.137, 7.302], [2.281, 10.677, 5.178], [4.353, 0.136, 1.197], [4.356, 1.689, 3.182], [6.303, 3.279, 3.34], [6.327, 4.719, 1.319], [4.388, 0.124, 5.11], [4.334, 1.674, 7.259], [6.369, 3.386, 7.276], [6.317, 4.721, 5.267], [4.3, 6.128, 1.179], [4.252, 7.586, 3.173], [6.392, 9.23, 3.134], [6.311, 10.822, 1.023], [4.306, 6.118, 5.228], [4.349, 7.66, 7.267], [6.268, 9.32, 7.295], [6.302, 10.751, 5.285], [8.53, 12.257, 9.33], [8.572, 1.871, 11.483], [2.332, 3.16, 11.611], [2.271, 4.665, 9.406], [8.516, 12.193, 13.557], [8.596, 1.871, 15.612], [2.254, 3.244, 15.489], [2.301, 4.649, 13.537], [8.508, 6.167, 9.434], [0.054, 7.768, 11.487], [2.22, 9.005, 11.493], [2.277, 10.682, 9.438], [0.02, 6.008, 13.444], [8.591, 7.821, 15.561], [2.29, 9.141, 15.617], [2.288, 10.709, 13.517], [4.368, 0.172, 9.464], [4.368, 1.666, 11.476], [6.295, 3.294, 11.499], [6.3, 4.707, 9.412], [4.382, 0.188, 13.464], [4.325, 1.631, 15.651], [6.358, 3.281, 15.437], [6.319, 4.696, 13.481], [4.368, 6.26, 9.344], [4.265, 7.565, 11.45], [6.394, 9.201, 11.489], [6.31, 10.777, 9.335], [4.299, 6.095, 13.479], [4.314, 7.701, 15.437], [6.311, 9.217, 15.524], [6.299, 10.78, 13.609], [0.041, 12.202, 17.604], [0.134, 1.384, 19.974], [2.168, 2.948, 19.791], [2.201, 4.456, 17.666], [0.116, -0.08, 22.068], [0.091, 1.387, 24.165], [2.167, 2.921, 24.143], [2.251, 4.343, 21.974], [0.003, 6.065, 17.604], [0.05, 7.581, 19.858], [2.158, 9.026, 19.894], [2.219, 10.456, 17.718], [0.103, 5.964, 21.982], [0.032, 7.611, 24.219], [2.311, 9.149, 24.152], [2.173, 10.549, 21.995], [4.309, -0.194, 17.809], [4.167, 1.323, 19.85], [6.458, 2.725, 19.681], [6.403, 4.474, 17.605], [4.178, -0.019, 22.035], [4.185, 1.316, 24.229], [6.425, 2.825, 24.127], [6.371, 4.459, 21.892], [4.293, 6.224, 17.535], [4.257, 7.546, 19.918], [6.451, 8.875, 19.753], [6.407, 10.463, 17.671], [4.129, 6.081, 22.01], [4.268, 7.5, 24.154], [6.295, 9.055, 24.23], [6.43, 10.58, 21.941], [0.044, 11.95, 26.306], [0.114, 1.349, 28.493], [2.161, 2.92, 28.458], [2.17, 4.297, 26.313], [0.099, -0.092, 30.613], [0.003, 1.476, 32.653], [2.183, 2.846, 32.681], [2.244, 4.374, 30.589], [0.008, 5.861, 26.373], [0.051, 7.587, 28.445], [2.178, 9.036, 28.443], [2.288, 10.475, 26.33], [0.058, 5.969, 30.581], [0.005, 7.669, 32.825], [2.362, 9.108, 32.656], [2.182, 10.549, 30.554], [4.301, -0.109, 26.37], [4.161, 1.307, 28.504], [6.432, 2.719, 28.484], [6.428, 4.345, 26.35], [4.21, -0.041, 30.688], [4.289, 1.352, 32.905], [6.413, 3.139, 33.217], [6.38, 4.413, 30.686], [4.28, 5.939, 26.376], [4.267, 7.525, 28.561], [6.445, 8.899, 28.355], [6.365, 10.508, 26.341], [4.177, 6.054, 30.673], [4.326, 7.441, 32.903], [6.262, 9.152, 32.936], [6.431, 10.536, 30.579]]}, "run_times": ["r²SCAN+rVV10 relaxation of a strained layer in VASP, 2 runs (32 atoms): 2,960 to 4,050 s each on 16 vCPUs (AMD EPYC, Intel Xeon).", "r²SCAN and HSE06 levels of a strained layer in VASP, 2 runs (32 atoms): 2,201 to 3,986 s each on 16 vCPUs (AMD EPYC).", "r²SCAN levels of a strained layer, without and with spin–orbit coupling, in VASP, 2 runs (32 atoms): 903 to 2,190 s each on 16 vCPUs (AMD EPYC, Intel Xeon).", "r²SCAN relaxation of the superlattice in VASP (128 atoms): 3,845 s on 60 vCPUs (AMD EPYC)."]}